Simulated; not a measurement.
{"material": "amorphous Si₇₀N₁₉H₁₁ at 2.304 g/cm³", "nominal_atomic_percent": {"H": 11.0, "N": 19.0, "Si": 70.0}, "how_its_cells_were_made": "Learned potentials (NEPs) cooled 6 melts of about 107 atoms (starting temperature 3000 to 3600 K) at 6.6 to 29 K/ps, at the stated density. Of several coolings of each, the amorphous one of lowest energy was annealed by the learned potential PET-MAD. The amorphous ones were 6 from NEP89. VASP, in r²SCAN+rVV10 without spin, then relaxed each glass's atoms at 0 K. Springs hindered gas molecules from forming while it was hot. The density is an input. So fast a quench leaves far more dangling bonds than a real film has, and the composition may really crystallise or unmix.", "cell": "Number 3 of 6. One cell's values scatter about the glass's.", "atoms_in_the_cell": {"H": 11, "N": 21, "Si": 75}, "structure": {"method": "A learned potential's quench, last relaxed in r²SCAN+rVV10 by our DFT code.", "cubic_cell_side_angstrom": 12.023, "positions_angstrom": {"H": [[4.64, 10.47, 3.05], [3.11, 8.58, 11.93], [4.69, 9.9, 1.11], [2.7, 8.02, 9.57], [6.82, 10.97, 11.9], [5.41, 7.53, 8.88], [11.42, 2.19, 3.94], [3.78, 1.47, 2.05], [7.64, 0.06, 9.93], [5.05, 0.21, 11.82], [4.01, 4.56, 11.62]], "N": [[0.77, 10.44, 10.68], [2.08, 2.07, 4.66], [2.3, 2.65, 7.6], [2.17, 11.68, 3.05], [1.19, 1.95, 1.99], [6.3, 10.59, 5.1], [3.8, 1.71, 10.09], [1.68, 11.63, 5.79], [3.65, 10.98, 9.95], [3.8, 0.1, 7.53], [3.74, 9.67, 5.97], [0.51, 1.21, 11.55], [0.41, 3.12, 9.65], [2.55, 11.93, 0.32], [7.56, 1.66, 7.84], [5.66, 9.93, 7.99], [1.51, 0.51, 9.13], [4.25, 0.36, 4.74], [11.59, 3.72, 0.38], [1.77, 9.95, 8.07], [10.59, 1.07, 1.36]], "Si": [[5.37, 4.22, 2.65], [3.75, 0.23, 11.14], [6.05, 2.61, 0.91], [4.91, 11.29, 8.72], [9.8, 8.64, 11.52], [0.36, 6.41, 10.78], [7.8, 11.47, 0.89], [7.41, 7.07, 3.85], [9.42, 6.37, 7.78], [6.53, 8.53, 8.73], [8.41, 4.94, 4.35], [5.86, 7.08, 0.11], [1.79, 6.7, 5.98], [11.11, 10.21, 9.99], [0.65, 10.77, 3.09], [2.87, 1.39, 8.63], [2.94, 7.76, 2.88], [5.46, 9.6, 6.27], [6.82, 0.79, 2.5], [11.15, 5.06, 1.48], [5.77, 4.65, 9.04], [6.08, 7.42, 5.76], [4.49, 5.68, 10.74], [0.02, 11.36, 5.24], [2.5, 0.78, 1.8], [11.53, 7.07, 8.71], [11.45, 7.31, 0.67], [6.65, 0.88, 9.18], [11.06, 8.13, 4.26], [1.94, 10.88, 9.49], [9.16, 2.1, 8.5], [3.22, 5.37, 3.14], [9.32, 1.03, 0.11], [4.17, 8.52, 0.97], [2.56, 0.39, 4.53], [0.65, 8.44, 2.52], [5.4, 11.43, 3.87], [0.83, 3.54, 8.02], [3.48, 8.1, 5.17], [10.12, 0.45, 9.89], [7.65, 7.76, 10.7], [11.51, 4.19, 10.71], [8.07, 8.09, 7.05], [8.29, 3.1, 0.33], [10.67, 1.31, 5.07], [8.09, 10.57, 5.01], [10.94, 9.57, 6.13], [10.77, 2.85, 6.86], [8.37, 0.82, 4.42], [9.14, 3.85, 10.27], [3.36, 5.09, 5.47], [1.36, 5.83, 8.03], [10.05, 4.92, 6.02], [0.85, 11.58, 11.97], [11.93, 2.09, 0.83], [4.66, 1.18, 6.19], [0.1, 9.26, 8.05], [8.96, 10.27, 7.14], [5.4, 5.29, 6.63], [8.93, 8.85, 3.52], [2.66, 10.71, 6.8], [0.77, 4.95, 3.16], [2.98, 2.85, 5.99], [9.34, 9.87, 1.43], [11.81, 6.05, 4.95], [2.51, 6.58, 9.91], [5.4, 2.51, 10.34], [1.02, 2.72, 3.51], [11.16, 11.41, 1.54], [6.83, 5.94, 1.9], [6.97, 1.77, 6.17], [6.44, 3.85, 5.01], [8.86, 4.65, 2.01], [0.22, 1.41, 9.9], [7.94, 5.65, 9.47]]}}, "density": {"method": "It's an input.", "g_per_cm3": 2.3}, "pressure": {"method": "The static pressure at that density, in r²SCAN+rVV10 by our DFT code.", "known_error": "It was within 1.5 GPa of VASP's in 19 films. It depends on the quench, and isn't a prediction of a deposited film's stress.", "gpa": -0.8}, "thermal_conductivity": {"method": "Calculated by the harmonic theory of Allen and Feldman, in r²SCAN+rVV10 without spin, by our plane-wave PAW DFT code. That relaxed the cell's atoms again at its volume, to 0.003 eV/Å, and found its force constants by perturbation theory, at 500 eV and the k-point (¼, ¼, ¼). They were interpolated to 4×4×4 wavevectors. The long-ranged forces of the Born charges are left out in this cell, where the filled and empty levels at that k-point, which may be a defect's, lie within 0.5 eV, and the levels there are smeared by 0.05 eV. A mode's diffusivity sums its couplings to the others by the heat flux, and we gave that sum's delta function a Gaussian's standard deviation of 1.3 meV, which is four spacings of the lower half of the modes. The modes have Bose–Einstein statistics, and the structure is frozen at every temperature. Anharmonicity, the long free paths of sound waves, any electrons' heat and a film's interfaces are left out.", "known_error": "It failed its check, and can read far too low. For 17 films of silicon nitride, silicon and carbon at room temperature, it gave a median 0.7 of the measured value, and 0.4 to 1.0 for eight in ten. It told them apart no better than one constant does. Hydrogenated silicon came out at a third of the measured value, and a bulk diamond-like carbon at under a tenth. Three carbon films read 0.8 to 1.5 at room temperature, and 0.4 to 0.9 at 100 K.", "cautions": ["Some of these results are doubtful; see the notes after them."], "at_300_k_w_per_m_k": 0.699, "along_x_y_and_z_at_300_k_w_per_m_k": [0.721, 0.619, 0.757], "by_temperature_w_per_m_k": {"100 K": 0.389, "150 K": 0.528, "200 K": 0.613, "250 K": 0.665, "300 K": 0.699, "400 K": 0.738, "500 K": 0.759, "600 K": 0.771}, "notes_on_the_results": {"cautions": ["In this cell, halving or doubling the Gaussian changes the value at 100 K by 16%."]}}, "run_times": ["r²SCAN+rVV10 relaxation, perturbation theory and Allen–Feldman sums in our DFT code (107 atoms): 826 s on 16 vCPUs (AMD EPYC)."]}